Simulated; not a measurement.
{"formula": "Hg5In2Se8", "space_group": "I-4m2", "property": "orbital make-up of the electronic states", "method": {"name": "r²SCAN+rVV10, with Löwdin's projections of the states", "program": "our DFT code", "known_error": "In our tests on 61 crystals, our DFT code and VASP agreed within 0.05 eV on a centre and 1 point on a share nine times in ten, but another choice of orbitals often changes a share by 10 to 60% of itself, and typically moves a centre by 0.1 eV, or by 0.3 for an early metal's d and 0.7 for a metal's p."}, "notes": ["Our DFT code projects the states on free atoms' orbitals, made orthogonal by Löwdin's method, and our own script averages over energy, so counts and shares are approximate.", "A shell's centre is the mean energy of the middle 80% of its filled states, over all its element's atoms, and its marks are the means around their 10% and 90% points. Its count includes its share of the bonds, so a formally empty shell has one too.", "Energies are from the valence-band top, and states are counted down to −17 eV. A shell may have gaps between its marks, so its centre is a mean and needn't be a level. Weight in a distant band can pull a mark far out, and the centre too.", "The shares of the highest filled and the lowest empty state are means over any states that are degenerate with them. Those within 0.3 eV can differ, since a flatter band nearby can outweigh that state.", "These states are calculated without spin–orbit coupling, which would split Hg 5d, In 5p and Se 4p."], "caution": "Some of these results are doubtful; see the notes after them.", "values": {"filled_shells": {"Hg 5d": {"electrons_per_atom": 9.9, "centre_eV": -6.45, "lower_mark_eV": -6.9, "upper_mark_eV": -5.3}, "In 5s": {"electrons_per_atom": 1.0, "centre_eV": -6.11, "lower_mark_eV": -13.1, "upper_mark_eV": -3.5}, "In 5p": {"electrons_per_atom": 1.6, "centre_eV": null, "lower_mark_eV": null, "upper_mark_eV": -1.6}, "Se 4p": {"electrons_per_atom": 4.8, "centre_eV": -2.3, "lower_mark_eV": -5.7, "upper_mark_eV": -0.6}}, "shares_within_0.3_eV_of_the_valence_band_top_percent": {"Se 4p": 88, "Hg 5d": 8, "In 5p": 1, "the rest": 3}, "shares_within_0.3_eV_of_the_conduction_band_bottom_percent": {"Se 4p": 31, "In 5s": 13, "Hg 5d": 2, "In 5p": 2, "the rest": 52}, "shares_of_the_highest_filled_state_percent": {"Se 4p": 89, "Hg 5d": 9, "the rest": 2}, "shares_of_the_lowest_empty_state_percent": {"Se 4p": 22, "In 5s": 15, "In 5p": 2, "Hg 5d": 1, "the rest": 61}}, "structure": {"cell": {"a": 8.496, "c": 11.847}, "sites": [["Hg", "2a", 0, 0, 0], ["Hg", "8h", 0.2209, 0.7209, 0.25], ["In", "4f", 0, 0.5, -0.0029], ["Se", "8i", 0.2305, 0, 0.6021], ["Se", "8i", 0.2513, 0, 0.1334]], "relaxed_in": "r²SCAN+rVV10", "starting_structure": "a calculated one, made by putting other elements into a structure from the Materials Project or the Crystallography Open Database and relaxing it with the learned potential PET-OMat"}, "ground_state": {"method": "r²SCAN+rVV10", "program": "our DFT code", "energy_above_hull_meV_per_atom": 9, "magnetic_order": "none"}, "notes_on_the_results": {"notes": ["Part of In 5p lies far down, among the s bands, which pull its lower mark down to −12.8 eV, and can pull its centre too, which comes out at −5.44 eV, so neither is given as a value.", "At the conduction-band bottom the band is so light that few k-points lie near it, so the shares within 0.3 eV of it may be off by 10 points.", "The rest of the states lies in shells that aren't named, such as most elements' outer s, or in no orbital, as between the atoms. At the conduction-band bottom it is so large that the named shells are a poor description. Most metals' empty p shells aren't projected on, so their neighbours' counts and shares take in part of that weight.", "The remaining notes are on the crystal's structure and ground state.", "In r²SCAN+rVV10, a gap as narrow as this crystal's is often half the real one, or less."]}, "run_times": {"this_property": ["Our DFT code, r²SCAN+rVV10 single point with density of states (15 atoms, 5×5×5 k-mesh, 9×9×9 k-mesh for the density of states): 2.0 min on 16 vCPUs (Intel Xeon)."]}}